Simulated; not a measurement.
{"formula": "ZnN2H4Te", "space_group": "P2_1", "property": "electric field gradients and quadrupole couplings", "method": {"name": "r²SCAN+rVV10", "program": "dft", "known_error": "In our tests on 74 crystals, 83 quadrupole couplings of various elements lay typically 10% from the measured ones, and within 25% four times in five, though small ones can be far off."}, "notes": ["The gradients are for atoms at rest. Vzz is the tensor's principal value of largest size. A coupling is the size of eQVzz/h, for the isotope's tabulated quadrupole moment Q (Stone, IAEA, INDC(NDS)-0833, 2021). A site's number counts its element's sites in the structure's order.", "Spin–orbit coupling is left out, which can move the gradients at and beside Te. In our tests it moved some heavy elements' by next to nothing, and Bi's in Bi₂Se₃ by over half.", "Our tests had no ²H, and no ¹⁴N in a molecule. Where water or a CH₃, NH₃ or NH₄ group turns, a measured coupling is an average, and can be far smaller.", "The remaining notes are on the crystal's structure and ground state.", "The gap in r²SCAN+rVV10 is typically 20 to 30% too narrow, by our tests."], "caution": "Some of these results are doubtful; see the notes after them.", "structure": {"cell": {"a": 4.188, "b": 6.849, "c": 7.224, "beta": 99.5}, "sites": [["Zn", "2a", 0.2317, 0, 0.4484], ["N", "2a", 0.165, 0.8788, 0.1809], ["N", "2a", 0.3928, 0.9531, 0.0681], ["H", "2a", 0.0718, 0.3983, 0.8819], ["H", "2a", 0.203, 0.7319, 0.1967], ["H", "2a", 0.2943, 0.9363, 0.9297], ["H", "2a", 0.4053, 0.1002, 0.0921], ["Te", "2a", 0.2148, 0.3742, 0.3699]], "relaxed_in": "r²SCAN+rVV10", "starting_structure": "a measured one from the Crystallography Open Database"}, "values": {"sites": {"Zn": {"Vzz_1e21_V_per_m2": -1.27, "asymmetry": 0.3, "isotope": "67Zn", "quadrupole_coupling_size_MHz": 3.76, "highest_NQR_line_MHz": 1.11}, "N1": {"Vzz_1e21_V_per_m2": -8.09, "asymmetry": 0.96, "Vzz_axis": "at 67° to the line to its nearest atom, an H", "isotope": "14N", "quadrupole_coupling_size_MHz": 4.0, "highest_NQR_line_MHz": 3.96}, "N2": {"Vzz_1e21_V_per_m2": -11.1, "asymmetry": 0.8, "Vzz_axis": "at 62° to the line to its nearest atom, an H", "isotope": "14N", "quadrupole_coupling_size_MHz": 5.48, "highest_NQR_line_MHz": 5.21}, "H1": {"Vzz_1e21_V_per_m2": 2.99, "asymmetry": 0.14, "isotope": "2H", "quadrupole_coupling_size_MHz": 0.206, "highest_NQR_line_MHz": 0.162}, "H2": {"Vzz_1e21_V_per_m2": 3.28, "asymmetry": 0.13, "isotope": "2H", "quadrupole_coupling_size_MHz": 0.226, "highest_NQR_line_MHz": 0.177}, "H3": {"Vzz_1e21_V_per_m2": 3.29, "asymmetry": 0.16, "isotope": "2H", "quadrupole_coupling_size_MHz": 0.228, "highest_NQR_line_MHz": 0.18}, "H4": {"Vzz_1e21_V_per_m2": 3.39, "asymmetry": 0.17, "isotope": "2H", "quadrupole_coupling_size_MHz": 0.234, "highest_NQR_line_MHz": 0.185}, "Te": {"Vzz_1e21_V_per_m2": -13.1, "asymmetry": 0.13}}}, "ground_state": {"method": "r²SCAN+rVV10", "program": "dft", "energy_above_hull_meV_per_atom": 134, "magnetic_order": "none"}, "notes_on_the_results": {"notes": ["By Löwdin's projections, N1's p orbital along the axis of Vzz holds 1.72 electrons, and the two across it 1.22 each on average; N2's p orbital along the axis of Vzz holds 1.76 electrons, and the two across it 1.17 each on average. These counts move charge from anions to cations, so they compare only between sites with like neighbours, and to about 0.03 electron. In our tests such counts followed large changes of a gradient, but not always those of about 10%.", "Where the asymmetry is near 1, Vzz's sign and axis say little."]}, "run_times": {"this_property": ["r²SCAN+rVV10 single point with electric field gradients (16 atoms, 200 k-points): 13 s on 16 vCPUs (AMD EPYC).", "r²SCAN+rVV10 single point (16 atoms, 200 k-points): 13 s on 16 vCPUs (AMD EPYC).", "Together these used 6.9 vCPU-minutes."]}}